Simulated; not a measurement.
{"formula": "Sr3FeRhO6", "space_group": "R-3c", "property": "phonon spectrum", "method": {"name": "harmonic phonons by finite displacements in r²SCAN+U", "program": "The DFT code for the forces and phonopy 4.13 for the interpolation, with our own scripts for the force constants and sums", "known_error": "In our tests of r²SCAN on magnetic insulators, mostly with a U, the highest optical frequency at Γ, without any longitudinal shift, was typically 1% from the measured one and at worst 35% (17 crystals), and the entropy, which lacks the spins' part, up to 22% too low (4)."}, "notes": ["The force constants are from frozen waves at 4 distinct wavevectors, on a superlattice that is at least 13 Å across.", "The LO–TO splitting is from Born charges and ε∞ found by perturbation theory with PBEsol+U, on the crystal as relaxed in PBEsol+U, with a U of 3.5 eV on Fe, so the longitudinal modes and the highest frequency are less sure than the rest.", "The sums over the modes are given whether or not the crystal survives to each temperature, and leave out anharmonicity, thermal expansion and the spins' part.", "An instability between the calculated wavevectors could be missed, as could a weak one to a uniform strain.", "The Debye temperature is that of a Debye spectrum with the same mean frequency, and can lie far from the usual one, which rests on the sound waves.", "The dispersion's lines are in the reciprocal axes of the conventional cell, and run from Γ up to the wave that doubles the primitive cell. A point with * is interpolated, which is least sure for the lowest branches, and can make a real mode imaginary. At ζ = 0 the longitudinal modes have their shift for that direction.", "Wavevectors q are in the reciprocal axes of the conventional cell.", "The remaining notes are on the crystal's structure and ground state.", "In our tests on oxides, the gap in r²SCAN with a U missed measured ones by 0.5 eV on average, and was about as often too wide as too narrow.", "r²SCAN+U can choose the wrong magnetic order, or give one to a crystal that really has none."], "caution": "The crystal's structure or ground state is in some doubt; see the notes after the results.", "structure": {"cell": {"a": 9.599, "c": 10.982}, "sites": [["Sr", "18e", 0.3702, 0, 0.25], ["Fe", "6a", 0, 0, 0.25], ["Rh", "6b", 0, 0, 0], ["O", "36f", 0.0198, 0.1704, 0.3786]], "relaxed_in": "r²SCAN+U (U = 2.5 eV on Fe)", "starting_structure": "a guess, made by putting other elements into another crystal's structure, and relaxing or resizing it with learned potentials"}, "values": {"has_imaginary_modes": false, "highest_frequency_cm-1": 628, "optical_frequencies_at_gamma_cm-1": [111, 118, 118, 124, 124, 124, 129, 133, 139, 139, 152, 152, 159, 173, 173, 180, 183, 183, 187, 187, 203, 203, 220, 224, 224, 226, 236, 236, 240, 246, 259, 269, 289, 298, 298, 303, 303, 350, 350, 355, 355, 365, 378, 378, 383, 383, 383, 393, 393, 458, 496, 514, 517, 517, 554, 559, 559, 563, 563, 590, 590, 594, 623], "frequencies_at_zone_boundary_cm-1": {"q = (1/2, 0, 1/2)": [76, 76, 88, 88, 115, 115, 124, 124, 134, 134, 142, 142, 146, 146, 153, 153, 162, 162, 170, 170, 191, 191, 196, 196, 199, 199, 205, 205, 218, 218, 255, 255, 275, 275, 283, 283, 295, 295, 325, 325, 342, 342, 355, 355, 369, 369, 380, 380, 395, 395, 410, 410, 475, 475, 529, 529, 533, 533, 556, 556, 580, 580, 606, 606, 612, 612], "q = (0, 1/2, 1)": [86, 97, 97, 104, 111, 113, 118, 121, 123, 132, 136, 140, 144, 153, 154, 157, 162, 163, 175, 179, 181, 181, 186, 199, 201, 204, 215, 216, 229, 230, 235, 239, 242, 267, 274, 279, 300, 300, 308, 314, 330, 346, 358, 361, 369, 379, 390, 391, 395, 401, 405, 419, 463, 479, 518, 523, 537, 546, 552, 566, 589, 589, 593, 593, 614, 628], "q = (0, 0, 3/2)": [110, 110, 110, 110, 117, 117, 133, 133, 133, 133, 139, 139, 139, 139, 148, 148, 162, 162, 183, 183, 183, 183, 187, 187, 198, 198, 201, 201, 201, 201, 243, 243, 243, 243, 285, 285, 302, 302, 332, 332, 332, 332, 373, 373, 373, 373, 390, 390, 393, 393, 393, 393, 470, 470, 540, 540, 540, 540, 562, 562, 594, 594, 594, 594, 614, 614]}, "dispersion_cm-1": {"(ζ, 0, 0)": {"ζ = 0": [0, 0, 0, 111, 118, 118, 124, 124, 124, 129, 133, 139, 139, 152, 152, 159, 173, 173, 180, 183, 183, 187, 203, 203, 220, 223, 224, 226, 236, 236, 240, 246, 249, 259, 269, 289, 298, 298, 303, 304, 350, 355, 355, 365, 365, 378, 378, 383, 383, 386, 393, 413, 458, 496, 514, 517, 520, 554, 559, 559, 563, 590, 590, 594, 623, 623], "ζ = 3/4*": [83, 93, 98, 99, 111, 117, 120, 125, 129, 130, 137, 144, 146, 150, 157, 159, 161, 164, 166, 181, 183, 184, 195, 197, 202, 206, 207, 212, 219, 229, 231, 238, 244, 268, 278, 284, 287, 301, 311, 315, 340, 348, 359, 360, 375, 386, 386, 388, 397, 399, 401, 415, 460, 480, 523, 523, 534, 548, 548, 572, 586, 587, 592, 595, 613, 627], "ζ = 3/2": [86, 97, 97, 104, 111, 113, 118, 121, 123, 132, 136, 140, 144, 153, 154, 157, 162, 163, 175, 179, 181, 181, 186, 199, 201, 204, 215, 216, 229, 230, 235, 239, 242, 267, 274, 279, 300, 300, 308, 314, 330, 346, 358, 361, 369, 379, 390, 391, 395, 401, 405, 419, 463, 479, 518, 523, 537, 546, 552, 566, 589, 589, 593, 593, 614, 628]}, "(ζ, ζ, 0)": {"ζ = 0": [0, 0, 0, 111, 118, 118, 124, 124, 124, 129, 133, 139, 139, 152, 152, 159, 173, 173, 180, 183, 183, 187, 203, 203, 220, 223, 224, 226, 236, 236, 240, 246, 249, 259, 269, 289, 298, 298, 303, 304, 350, 355, 355, 365, 365, 378, 378, 383, 383, 386, 393, 413, 458, 496, 514, 517, 520, 554, 559, 559, 563, 590, 590, 594, 623, 623], "ζ = 1/3*": [64, 78, 99, 108, 115, 119, 122, 124, 129, 131, 134, 136, 146, 146, 153, 155, 161, 162, 168, 178, 182, 185, 195, 200, 207, 208, 218, 221, 228, 233, 235, 239, 242, 267, 278, 279, 291, 303, 305, 324, 333, 349, 352, 360, 372, 380, 384, 387, 394, 398, 403, 417, 461, 485, 519, 522, 530, 550, 552, 564, 576, 592, 593, 594, 619, 627], "ζ = 1/2": [86, 97, 97, 104, 111, 113, 118, 121, 123, 132, 136, 140, 144, 153, 154, 157, 162, 163, 175, 179, 181, 181, 186, 199, 201, 204, 215, 216, 229, 230, 235, 239, 242, 267, 274, 279, 300, 300, 308, 314, 330, 346, 358, 361, 369, 379, 390, 391, 395, 401, 405, 419, 463, 479, 518, 523, 537, 546, 552, 566, 589, 589, 593, 593, 614, 628]}, "(0, 0, ζ)": {"ζ = 0": [0, 0, 0, 111, 118, 118, 124, 124, 124, 129, 139, 139, 139, 152, 152, 159, 173, 173, 180, 183, 183, 187, 187, 203, 203, 220, 224, 224, 226, 236, 236, 240, 246, 267, 289, 298, 298, 303, 303, 334, 350, 350, 355, 355, 365, 378, 378, 383, 383, 393, 393, 432, 458, 496, 517, 517, 554, 559, 559, 563, 563, 564, 590, 590, 594, 623], "ζ = 3/4*": [67, 67, 106, 106, 111, 120, 120, 120, 127, 129, 129, 130, 151, 156, 156, 156, 170, 170, 186, 186, 187, 187, 189, 193, 193, 198, 205, 205, 212, 212, 241, 241, 275, 279, 282, 286, 286, 309, 312, 312, 335, 335, 366, 366, 380, 380, 386, 389, 389, 400, 400, 421, 469, 474, 526, 526, 537, 540, 540, 579, 579, 582, 600, 600, 605, 622], "ζ = 3/2": [110, 110, 110, 110, 117, 117, 133, 133, 133, 133, 139, 139, 139, 139, 148, 148, 162, 162, 183, 183, 183, 183, 187, 187, 198, 198, 201, 201, 201, 201, 243, 243, 243, 243, 285, 285, 302, 302, 332, 332, 332, 332, 373, 373, 373, 373, 390, 390, 393, 393, 393, 393, 470, 470, 540, 540, 540, 540, 562, 562, 594, 594, 594, 594, 614, 614]}}, "density_of_states": {"bin_width_cm-1": 40, "percent_of_modes": [0, 2, 8, 15, 12, 10, 6, 6, 6, 10, 3, 2, 1, 7, 6, 4]}, "mean_frequency_cm-1": 300, "mean_frequency_by_element_cm-1": {"Sr": 148, "Fe": 232, "Rh": 262, "O": 393}, "debye_temperature_of_the_mean_frequency_K": 575, "widest_gap_cm-1": 26, "branch_groups": [{"branches": 52, "range_cm-1": [0, 432], "kinetic_energy_percent": {"O": 44, "Sr": 34, "Fe": 11}}, {"branches": 2, "range_cm-1": [458, 496], "kinetic_energy_percent": {"O": 97}}, {"branches": 12, "range_cm-1": [514, 628], "kinetic_energy_percent": {"O": 91}}], "zero_point_energy_meV_per_atom": 55.7, "vibrational_free_energy_meV_per_atom": {"50 K": 56, "100 K": 54, "200 K": 43, "298 K": 25, "600 K": -71, "1000 K": -255}, "vibrational_entropy_J_per_K_mol_atoms": {"50 K": 1.2, "100 K": 5.4, "200 K": 14.6, "298 K": 22.1, "600 K": 37.8, "1000 K": 50.1}, "isochoric_heat_capacity_J_per_K_mol_atoms": {"50 K": 3.2, "100 K": 9.4, "200 K": 17.1, "298 K": 20.5, "600 K": 23.6, "1000 K": 24.5}, "isochoric_specific_heat_at_298_K_J_per_g_K": 0.436, "mean_on_site_force_constant_N_per_m": {"Sr": 126, "Fe": 201, "Rh": 547, "O": 165}, "rms_displacement_along_one_axis_at_298_K_Å": {"Sr": 0.074, "Fe": 0.067, "Rh": 0.055, "O": 0.082}, "rms_displacement_along_one_axis_at_0_K_Å": {"Sr": 0.038, "Fe": 0.039, "Rh": 0.029, "O": 0.057}, "rms_displacement_by_axis_at_298_K_Å": {"Sr": {"c": 0.077, "perpendicular to c": 0.072}, "Fe": {"c": 0.065, "perpendicular to c": 0.068}, "Rh": {"c": 0.052, "perpendicular to c": 0.056}, "O": {"c": 0.08, "perpendicular to c": 0.082}}}, "ground_state": {"method": "r²SCAN+U", "program": "dft", "energy_above_hull_meV_per_atom": 0, "magnetic_order": "ferromagnetic", "kind_of_order_is_decided_in_this_method": false}, "notes_on_the_results": {"notes": ["The optical frequencies at Γ are without the shift of the longitudinal modes, which takes none above the highest.", "The zone's boundary is listed only where a wave doubles the cell. The softest mode there has 57% of its kinetic energy on Sr, 17% on O, 16% on Rh and 10% on Fe, and moves the atoms mostly perpendicular to c.", "The forces are those of its calculated ferromagnetic order at 0 K.", "The remaining notes are on the crystal's structure and ground state.", "The magnetic order is undecided, since the lowest states are too close to rank with confidence.", "The gap depends on the order: in r²SCAN+U and on the same k-points, another state, with opposed spins and no net moment, has a gap that is 0.13 eV wider."]}, "run_times": {"this_property": ["r²SCAN+U single point, 57 runs (spin-polarised): from 19 s (22 atoms, 128 k-points) to 2.5 min (44 atoms, 64 k-points) on 16 vCPUs (AMD EPYC), summing to 87 min.", "PBEsol+U single point, 2 runs (22 atoms, spin-polarised): 14 s (54 k-points) and 28 s (128 k-points) on 4 vCPUs (AMD EPYC).", "PBEsol+U relaxation (22 atoms, 54 k-points, spin-polarised, 5 steps): 13 s on 16 vCPUs (AMD EPYC).", "PBEsol+U single point with band energies, 2 runs (22 atoms, 128 k-points, spin-polarised): 13 s (bands at 20 k-points) and 18 s (bands at 42 k-points) on 16 vCPUs (AMD EPYC).", "PBEsol+U DFPT permittivity and Born charges with their ground state (22 atoms, 108 k-points, further k-points of its own for the field's response, spin-polarised): 1.9 min on 16 vCPUs (AMD EPYC).", "phonopy, phonon spectrum and thermal properties from given force constants (22 atoms): 3 s on 4 vCPUs (AMD EPYC).", "phonopy, phonon density of states from given force constants (22 atoms): 2 s on 4 vCPUs (AMD EPYC).", "phonopy, phonon dispersion from given force constants (22 atoms): 2 s on 4 vCPUs (AMD EPYC).", "Together these used 24 vCPU-hours."]}}